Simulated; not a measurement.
{"formula": "FrKAu2", "space_group": "Amm2", "property": "relaxed structure and formation energy", "method": {"name": "r²SCAN", "program": "our DFT code", "known_error": "On alloys and other crystals with few anions or none in our tests, it missed measured formation enthalpies by 0.05 eV per atom and volumes by 1.5% on average."}, "notes": ["A learned potential took the relaxation's first steps, and DFT finished it. No distortion of lower symmetry was looked for, except any that an order of spins or orbitals brings, so the crystal may be unstable against one.", "The hull is built from a list of measured and predicted phases of these elements, in the same method. Most of those were relaxed by a learned potential and then loosely by DFT, which in a few left the potential's cell as it was.", "A label such as Au1 counts that element's sites, in the structure's order.", "Our list of phases has no other structure of this formula, so none was compared.", "Nearly all the compounds of Fr from which the hull is built are copies of like elements' compounds, so a missing competing phase is likelier than usual.", "Francium has no stable isotope, so this crystal is radioactive.", "In an intermetallic compound, boride, carbide or silicide of a transition metal, the gap in r²SCAN can be too wide as well as too narrow.", "With spin–orbit coupling a gap in r²SCAN is usually too narrow, so it needn't be nearer the real one than the gap without."], "caution": "Some of these results are doubtful; see the notes after them.", "values": {"formation_energy_eV_per_atom": -0.297, "energy_above_hull_meV_per_atom": 31, "band_gap_eV": 0.2, "gap_is_direct": false, "least_direct_gap_eV": 0.31, "density_g_per_cm3": 7.25, "volume_Å3_per_atom": 37.59, "magnetic_order": "none", "formation_energy_with_spin_orbit_eV_per_atom": -0.267, "band_gap_with_spin_orbit_eV": 0.0, "states_at_fermi_level_with_spin_orbit_per_eV_per_atom": 0.004, "dimensions_of_bonding": 3, "is_polar": true, "nearest_neighbours_Å": {"Au–Au": 2.88, "K–Au": 3.36, "Fr–Au": 3.64}, "neighbours": {"Fr": "7 Au (5 at 3.64 and 2 at 3.65 Å) and 6 K (2 at 4.32 and 4 at 4.44 Å)", "K": "7 Au (2 at 3.36, 4 at 3.53 and 1 at 4.05 Å) and 6 Fr (2 at 4.32 and 4 at 4.44 Å)", "Au1": "2 Au at 2.88 Å (116° apart), 4 K at 3.53 Å and 3 Fr (1 at 3.64 and 2 at 3.65 Å)", "Au2": "2 Au at 2.88 Å (116° apart), 3 K (2 at 3.36 and 1 at 4.05 Å) and 4 Fr at 3.64 Å"}, "lowest_mixture_of_other_formulas": [{"formula": "Fr2K3Au4", "space_group": "P2_1/c", "share_of_atoms": 0.45, "formation_energy_eV_per_atom": -0.315, "structure_is_by_analogy": true}, {"formula": "FrAu", "space_group": "Cmcm", "share_of_atoms": 0.3, "formation_energy_eV_per_atom": -0.313, "structure_is_by_analogy": true}, {"formula": "K2Au3", "space_group": "Immm", "share_of_atoms": 0.25, "formation_energy_eV_per_atom": -0.369, "structure_is_from": "the Materials Project"}], "energy_above_that_mixture_meV_per_atom": 31}, "structure": {"cell": {"a": 4.892, "b": 4.809, "c": 12.781}, "sites": [["Fr", "2a", 0, 0, 0], ["K", "2b", 0.5, 0, 0.2791], ["Au", "2a", 0, 0, 0.7152], ["Au", "2b", 0.5, 0, 0.5959]], "relaxed_in": "r²SCAN", "before_relaxation": {"source": "a guess, made by putting other elements into another crystal's structure, with its cell estimated from like compounds, by learned potentials and a fit to DFT's volumes", "space_group": "Amm2", "cell": {"a": 4.96, "b": 4.812, "c": 12.593}, "sites": [["Fr", "2a", 0, 0, 0], ["K", "2b", 0.5, 0, 0.2795], ["Au", "2a", 0, 0, 0.7109], ["Au", "2b", 0.5, 0, 0.5906]]}}, "notes_on_the_results": {"notes": ["The values with spin–orbit coupling rest on a further run, with no atom moved. All the others leave it out. In our tests on six compounds, our DFT code and VASP differed by 0.01 eV per atom on average in the coupling's effect on the formation energy. The states at the Fermi level that it has with the coupling are averaged over about 0.1 eV, and the mesh of k-points doesn't resolve so few.", "With a gap as narrow as this crystal's, r²SCAN can put the wrong valley lowest, as it does in Ge.", "The formation energy is relative to bcc Fr (a calculated form, as the solid has never been made), bcc K and fcc Au.", "The relaxed crystal is itself among the listed phases, one built by analogy with a form of CsKAu₂.", "No moments survive from a start with parallel spins.", "The band gap is indirect, from a point near k = (0, 0.4, 0) to a point near k = (0.33, 0, 1). The least direct gap lies at a point near k = (0, 0.4, 0). Here k is in the reciprocal axes of the conventional cell.", "With spin–orbit coupling any gap is at most 0.02 eV."]}, "run_times": {"relaxation_and_ground_state": ["The learned potential PET-MAD, first guess at the structure, which DFT may not use (4 atoms): 12 s on 4 vCPUs (AMD EPYC).", "Our DFT code, r²SCAN single point, 3 runs (4 atoms): from 12 s (72 k-points) to 27 s (288 k-points) on 4 vCPUs (Intel Xeon), summing to 60 s.", "Our DFT code, r²SCAN relaxation, 2 runs (4 atoms): 1.9 min (120 k-points, 10 steps) and 2.5 min (270 k-points, 6 steps) on 4 vCPUs (Intel Xeon).", "Our DFT code, r²SCAN single point with band energies, 3 runs (4 atoms, 160 k-points): from 18 s (bands at 20 k-points) to 58 s (bands at 168 k-points) on 4 vCPUs (Intel Xeon), summing to 1.8 min.", "Our DFT code, r²SCAN+SOC single point with band energies (4 atoms, 72 k-points, bands at 13 k-points): 62 s on 4 vCPUs (Intel Xeon).", "Our DFT code, r²SCAN+SOC single point with density of states (4 atoms, 972 k-points): 89 s on 16 vCPUs (Intel Xeon).", "Together these used 57 vCPU-minutes."]}}